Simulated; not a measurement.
{"formula": "C16H20Br6N6O2Re", "space_group": "P-1", "property": "band gap", "method": {"name": "HSE06, without phonons or spin–orbit coupling", "program": "dft", "known_error": "In our one test on a magnet of a 4d or 5d metal HSE06's gap was about 2 eV wider than the measured one, and in 44 magnetic insulators of 3d metals it missed by 0.7 eV on average."}, "notes": ["The least direct gap is taken within one spin.", "Excitations within a partly filled d shell can absorb light far below this gap.", "Spin–orbit coupling, which is left out, may change this gap.", "Coordinates of k are in the reciprocal axes of the conventional cell.", "The remaining notes are on the crystal's structure and ground state.", "The magnetic orders were compared without spin–orbit coupling, which is strong on Re, and can change which is lowest.", "r²SCAN+rVV10 can choose the wrong magnetic order, or give one to a crystal that really has none."], "caution": "The crystal's structure or ground state is in some doubt; see the notes after the results.", "structure": {"cell": {"a": 8.13, "b": 8.818, "c": 9.605, "alpha": 70.44, "beta": 70.93, "gamma": 82.78}, "sites": [["Re", "1a", 0, 0, 0], ["C", "2i", 0.1852, 0.2794, 0.2884], ["C", "2i", 0.2267, 0.6365, 0.4226], ["C", "2i", 0.2368, 0.5005, 0.5441], ["C", "2i", 0.2927, 0.7862, 0.4017], ["C", "2i", 0.3159, 0.5211, 0.6454], ["C", "2i", 0.3711, 0.8062, 0.5016], ["C", "2i", 0.3803, 0.6697, 0.6253], ["C", "2i", 0.4888, 0.2364, 0.2098], ["O", "2i", 0.3311, 0.1782, 0.3155], ["N", "2i", 0.3485, 0.4205, 0.7768], ["N", "2i", 0.4237, 0.4925, 0.8382], ["N", "2i", 0.4431, 0.6426, 0.7478], ["H", "2i", 0.0708, 0.2218, 0.3802], ["H", "2i", 0.1653, 0.6313, 0.3396], ["H", "2i", 0.1732, 0.2885, 0.1757], ["H", "2i", 0.1865, 0.3848, 0.5624], ["H", "2i", 0.1978, 0.3997, 0.2926], ["H", "2i", 0.2792, 0.8887, 0.3049], ["H", "2i", 0.3199, 0.3001, 0.8344], ["H", "2i", 0.4183, 0.9216, 0.4859], ["H", "2i", 0.4159, 0.8626, 0.787], ["H", "2i", 0.4837, 0.2963, 0.0916], ["Br", "2i", 0.0775, 0.7044, 0.0429], ["Br", "2i", 0.1151, 0.0534, 0.7112], ["Br", "2i", 0.297, 0.0508, 0.0006]], "relaxed_in": "r²SCAN+rVV10", "starting_structure": "a measured one from the Crystallography Open Database"}, "values": {"band_gap_eV": 2.94, "gap_type": "between opposite spins", "valence_top_at": "zone-boundary point k = (0, 0, 0.5)", "conduction_bottom_at": "zone-boundary point k = (0.5, 0, 0)", "least_direct_gap_eV": 3.13, "least_direct_gap_at": "Γ", "band_gap_with_spin_orbit_eV": null}, "ground_state": {"method": "r²SCAN+rVV10", "program": "dft", "energy_above_hull_meV_per_atom": 308, "band_gap_eV": 1.93, "band_gap_with_spin_orbit_eV": 1.7, "magnetic_order": "ferromagnetic", "kind_of_order_is_decided_in_this_method": false}, "notes_on_the_results": {"notes": ["The valence top is in the majority spin, and the conduction bottom in the other.", "HSE06 with spin–orbit coupling isn't set up here for magnets. The change that the coupling makes in r²SCAN+rVV10 would leave a gap of 2.71 eV, but what it does to this partly filled shell there needn't hold in HSE06.", "The remaining notes are on the crystal's structure and ground state.", "The magnetic order is undecided, since the lowest states are too close to rank with confidence. The spins lie 8.1 Å or more apart and hardly couple, so they would be paramagnetic at all but the lowest temperatures."]}, "run_times": {"this_property": ["HSE06 single point with band energies (51 atoms, 12 k-points, bands at 7 k-points, spin-polarised): 33 s on 32 vCPUs (AMD EPYC)."]}}